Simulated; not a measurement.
{"formula": "Mn3FeO8", "space_group": "P6_3mc", "property": "magnetocrystalline anisotropy and orbital moments", "method": {"name": "r²SCAN with spin–orbit coupling, in the projected form, by second variation, without the spins' canting", "program": "dft", "known_error": "On insulators with first-row d³ or high-spin d⁵ ions in our tests, it missed the measured anisotropy by up to 0.35 meV per magnetic atom. On eight of those in the DFT code, second variation missed by up to 0.13 meV, which was half of that crystal's measured value, and gave the wrong sign for one with a tiny anisotropy. r²SCAN has no unique form for spins that can tilt. On 60 random magnets with small cells, in the DFT code but with older PAW data and coarser k-meshes, the spin–orbit part in its multicollinear form, which we trust less, differed from the projected form's by a median of 21%, and had the other sign for 6."}, "notes": ["These values belong to the calculated collinear order, which may well not be the real one, and another order would have others.", "The anisotropy is for 0 K, and includes the dipolar energy. We haven't tested the orbital moments against measurements.", "An element's sites are numbered as they come in the structure.", "The remaining notes are on the crystal's structure and ground state.", "In our tests on oxides, the gap in r²SCAN with a U missed measured ones by 0.5 eV on average, and was about as often too wide as too narrow.", "r²SCAN+U can choose the wrong magnetic order, or give one to a crystal that really has none."], "caution": "Some of these results are doubtful; see the notes after them.", "structure": {"cell": {"a": 5.677, "c": 8.851}, "sites": [["Mn", "6c", 0.1678, 0.8322, 0], ["Fe", "2b", "1/3", "2/3", 0.2792], ["O", "2a", 0, 0, 0.1044], ["O", "2b", "1/3", "2/3", 0.8909], ["O", "6c", 0.1659, 0.8341, 0.3898], ["O", "6c", 0.4801, 0.5199, 0.1245]], "relaxed_in": "r²SCAN+U (U = 1.7 eV on Mn and 2.5 eV on Fe)", "starting_structure": "a calculated one from the Alexandria database"}, "values": {"anisotropy_constant_MJ_per_m3": -0.2, "anisotropy_energy_meV_per_magnetic_atom": -0.039, "easy_plane_at_right_angles_to": "c", "direction_is_clear_of_the_known_error": false, "spin_magnetisation_T": 0.38, "orbital_moments_μB": {"spins along c": {"Mn": -0.013, "Fe": 0.01, "O1": 0.003, "O2": 0.003, "O3": 0.001, "O4": -0.002}, "spins along a": {"Mn": -0.012, "Fe": 0.013, "O1": 0.003, "O2": 0.003, "O3": 0.002, "O4": -0.002}}}, "ground_state": {"method": "r²SCAN+U", "program": "dft", "energy_above_hull_meV_per_atom": 95, "magnetic_order": "ferrimagnetic", "kind_of_order_is_decided_in_this_method": false}, "notes_on_the_results": {"notes": ["In the calculated order, spins are parallel out to 2.86 Å, and opposed in half of the Fe–Mn pairs at 2.96 Å and in half at 3.45 Å. The real crystal's pattern can be another.", "Spin–orbit coupling is added to the collinear state by second variation. In r²SCAN the spin moments within atomic spheres are Mn 2.54 and −2.49; Fe 3.84 and 2.44; O1 ±0.05; O2 ±0.04; O3 0.15 and 0.09; O4 0.13 and −0.06 μB. This calculation leaves out the U, so its moments and gap differ from the ground state's. The magnetic atoms are taken to be those of Mn and Fe. Without spin–orbit coupling, and on a rough k-mesh, the gap is about 0.7 eV.", "The spins come out lying in the plane at right angles to c. Along c they cost 0.0393 meV per magnetic atom more, so K = −0.204 MJ/m³, to within about 0.002 from the k-points and their smearing. K is less than semilocal functionals usually miss by in an insulator, so which direction is easier isn't settled.", "In meV per magnetic atom, the energy along a less that along c is made of +0.050 from spin–orbit coupling in second variation and −0.090 from the dipolar fields between the atoms (without a sample's shape). Half the change in each element's spin–orbit energy is Mn +0.074, Fe −0.021, O −0.002. That splits what two elements cause together equally between them, and would add up to the first part if second order were exact.", "Orbital moments are means over a site's atoms, projected on orthogonalised (Löwdin) atomic orbitals, in second variation, and positive where parallel to the atom's spin.", "The anisotropy field 2|K|/M would be 1.36 T, but no field, magnetic hardness or energy product is given as a value, since K's sign isn't settled.", "The dipolar part is summed over the spin density of the run without spin–orbit coupling. It leaves out each atom's field on itself, taking an atom to be all the points that lie nearest to it. With touching spheres as the atoms, it would be −0.087 meV per magnetic atom, in place of −0.090.", "In its projected form, r²SCAN sees the spin density only along the direction that is being tested, so a tilt of the spins away from that direction has no exchange field. Symmetry lets the spins cant when they lie along some of these directions. The projected form leaves out the energy of that canting, which can exceed the whole anisotropy, and reverse its sign. Second variation in the multicollinear form, which includes canting but can also give an ion a false anisotropy, above all one of spin ½, comes out unstable, so the collinear order may be no minimum.", "The finest k-mesh has 600 points, with a smearing of 0.05 eV. The directions are compared by their free energies at that smearing. The PAW data and the cutoff, of 594 eV, are the defaults of the DFT code.", "The remaining notes are on the crystal's structure and ground state.", "The magnetic order is undecided, since the lowest states are too close to rank with confidence.", "In its magnetic order, a distortion shifts atoms by up to 0.08 Å, which is averaged out in the structure that is given."]}, "run_times": {"this_property": ["r²SCAN single point (24 atoms, 75 k-points, spin-polarised): 37 s on 4 vCPUs (Intel Xeon).", "NumPy and SciPy, dipolar sum over the spin density: 20 s on 4 vCPUs (Intel Xeon).", "r²SCAN single point with force-theorem magnetic anisotropy, continued from the converged state, 2 runs (24 atoms, 75 k-points, 600-point k-mesh for the non-self-consistent bands, spin-polarised): 4.7 to 6.7 min each on 4 vCPUs (Intel Xeon).", "Together these used 50 vCPU-minutes."]}}